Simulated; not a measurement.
{"formula": "Si2SeS3", "space_group": "Cm", "property": "surface energy and band edges", "of": {"face": "(0 0 1)", "terminations": ["Se, with S at 1.29 Å beneath it as cut", "S, with S at 1.06 Å and 2 Si at 1.55 Å beneath it as cut"]}, "method": {"name": "r²SCAN+rVV10 on a slab", "program": "dft"}, "notes": ["The cut breaks no bond between nearest neighbours.", "The slab's two sides differ, so its energy and stress are their means, and any pair of numbers is in the order of the terminations.", "The slab is bare and stoichiometric. A learned potential (PET-OMat) chose its cut.", "The remaining notes are on the crystal's structure and ground state.", "The gap in r²SCAN+rVV10 is typically 20 to 30% too narrow, by our tests."], "caution": "Some of these results are doubtful; see the notes after them.", "structure": {"cell": {"a": 11.173, "b": 5.597, "c": 5.618, "beta": 119.97}, "sites": [["Si", "4b", 0, 0.2472, 0], ["Se", "2a", 0.3722, 0, 0.6461], ["S", "2a", 0.1181, 0, 0.9115], ["S", "2a", 0.6164, 0, 0.3186], ["S", "2a", 0.8865, 0, 0.1012]], "relaxed_in": "r²SCAN+rVV10", "starting_structure": "a calculated one from the Open Quantum Materials Database", "slab": {"atoms": 30, "thickness_A": 24.3, "surface_cell": {"a": 5.6, "b": 6.25, "gamma": 63.4}}}, "values": {"mean_surface_energy_J_per_m2": null, "ionisation_energy_eV": null, "electron_affinity_eV": null}, "ground_state": {"method": "r²SCAN+rVV10", "program": "dft", "energy_above_hull_meV_per_atom": 13, "magnetic_order": "none"}, "notes_on_the_results": {"notes": ["As cut, the slab has an electric field inside, from a polar cut or from charge that passes between its sides, and it wasn't relaxed. Another termination of this face needn't have one. Such a field tilts a slab's levels, and makes its energy depend on its thickness. So its figures are unreliable, and none is given as a value."], "on_the_method": {"known_error": "None applies, since it gives no value."}}, "run_times": {"this_property": ["The learned potential PET-OMat, first guess at the structure, which DFT may not use (6 atoms): 10 s on 4 vCPUs (AMD EPYC).", "The learned potential PET-OMat, screening and relaxations of candidate slabs, 5 runs (at most 128 atoms): from 25 s (1 face) to 4.2 min (13 faces) on 16 vCPUs, summing to 7.4 min.", "r²SCAN+rVV10 single point, 9 runs (cell with vacuum): from 13 s (30 atoms, 16 k-points) to 24 s (42 atoms, 8 k-points) on 16 vCPUs (AMD EPYC), summing to 2.5 min.", "r²SCAN+rVV10 single point, 7 runs: from 9 s (6 atoms, 80 k-points) to 21 s (18 atoms, 16 k-points, cell with vacuum) on 4 vCPUs (AMD EPYC), summing to 81 s.", "r²SCAN+rVV10 relaxation in a fixed cell, 4 runs (9 k-points, cell with vacuum): from 16 s (18 atoms, 5 steps) to 28 s (42 atoms, 5 steps) on 16 vCPUs (AMD EPYC), summing to 89 s.", "r²SCAN+rVV10 single point with band energies, 2 runs (cell with vacuum): 37 s (30 atoms, 16 k-points, bands at 26 k-points) and 50 s (42 atoms, 8 k-points, bands at 18 k-points) on 16 vCPUs (AMD EPYC).", "r²SCAN+rVV10 single point with band energies, 2 runs (6 atoms, bands at 1 k-point): 7 s (4×4×4 k-mesh) and 7 s (48 k-points) on 4 vCPUs (AMD EPYC).", "HSE06 single point with band energies (6 atoms, 4×4×4 k-mesh, bands at 2 k-points): 14 s on 16 vCPUs (AMD EPYC).", "HSE06 single point, 2 runs (9 k-points, cell with vacuum): 20 s (18 atoms) and 55 s (30 atoms) on 16 vCPUs (AMD EPYC).", "Together these used 3.9 vCPU-hours.", "These runs were for 5 cuts of its faces together."]}}